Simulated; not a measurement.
{"formula": "CrFeCo2", "space_group": "P4/mmm", "property": "orbital make-up of the electronic states", "method": {"name": "r²SCAN, with Löwdin's projections of the states", "program": "our DFT code", "known_error": "In our tests on 61 crystals, our DFT code and VASP agreed within 0.05 eV on a centre and 1 point on a share nine times in ten, but another choice of orbitals often changes a share by 10 to 60% of itself, and typically moves a centre by 0.1 eV, or by 0.3 for an early metal's d and 0.7 for a metal's p."}, "notes": ["Our DFT code projects the states on free atoms' orbitals, made orthogonal by Löwdin's method, and our own script averages over energy, so counts and shares are approximate.", "A shell's centre is the mean energy of the middle 80% of its filled states, over all its element's atoms, and its marks are the means around their 10% and 90% points. Its count includes its share of the bonds, so a formally empty shell has one too.", "Energies are from the Fermi level, and states are counted down to −12 eV, or −17 for Cr 3d. A shell may have gaps between its marks, so its centre is a mean and needn't be a level. Weight in a distant band can pull a mark far out, and the centre too.", "Densities of states are of both spins, and are converged to about 5%, except beside narrow peaks and in dips. Those at the Fermi level are averaged over about 0.1 eV, so beside a steep edge they take in its tail.", "The rest of the states lies in shells that aren't named, such as most elements' outer s, or in no orbital, as between the atoms. Most metals' empty p shells aren't projected on, so their neighbours' counts and shares take in part of that weight.", "The remaining notes are on the crystal's structure and ground state.", "r²SCAN puts the magnetic metals Cr, Fe and Co too low in energy beside many of their compounds, so one that has been made can seem unstable, most of all where that element is among its competing phases.", "r²SCAN can give a metal moments that are too large, or that the real one lacks, and can choose the wrong order."], "values": {"filled_shells": {"Cr 3d": {"electrons_per_atom": 5.0, "centre_eV": -2.73, "lower_mark_eV": -4.7, "upper_mark_eV": -0.7}, "Fe 3d": {"electrons_per_atom": 6.7, "centre_eV": -3.2, "lower_mark_eV": -4.9, "upper_mark_eV": -1.1}, "Co 3d": {"electrons_per_atom": 7.8, "centre_eV": -2.35, "lower_mark_eV": -4.3, "upper_mark_eV": -0.7}}, "states_at_the_fermi_level_per_eV_per_atom": 0.68, "mean_states_per_eV_per_atom_in_ranges_from_the_fermi_level": {"−1.5 to 0 eV": 1.24, "−0.3 to 0 eV": 0.73, "0 to 0.3 eV": 0.46, "0 to 1.5 eV": 1.12}, "shares_at_the_fermi_level_percent": {"Co 3d": 65, "Cr 3d": 18, "Fe 3d": 9, "the rest": 8}, "states_at_the_fermi_level_per_eV_per_atom_of_its_element": {"Cr 3d": 0.49, "Fe 3d": 0.25, "Co 3d": 0.88}}, "structure": {"cell": {"a": 3.569, "c": 3.584}, "sites": [["Cr", "1a", 0, 0, 0], ["Fe", "1c", 0.5, 0.5, 0], ["Co", "2e", 0, 0.5, 0.5]], "relaxed_in": "r²SCAN", "starting_structure": "a calculated one from the Alexandria database"}, "ground_state": {"method": "r²SCAN", "program": "our DFT code", "energy_above_hull_meV_per_atom": 203, "magnetic_order": "ferrimagnetic"}, "notes_on_the_results": {"notes": ["Within 1.5 eV of the Fermi level the density of states, per eV and atom and averaged over about 0.1 eV, is highest (2.10) at the upper end of that range. Within 1.5 eV of the Fermi level it is lowest (0.32) at +0.35 eV."]}, "run_times": {"this_property": ["Our DFT code, r²SCAN single point with density of states (4 atoms, 10×10×10 k-mesh, 18×18×18 k-mesh for the density of states, spin-polarised): 42 s on 4 vCPUs (AMD EPYC)."]}}